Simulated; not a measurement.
{"formula": "Sr2PdCuP2", "space_group": "P-6m2", "property": "optical response and colour of a metal", "method": {"name": "r²SCAN", "program": "dft", "known_error": "In our tests on 21 metals, its reflectance near 633 nm missed the measured one by 4 percentage points in the median, but by 19 to 28 in copper, TiN and AuAl₂, and in an earlier test by 38 in VN."}, "notes": ["The spectrum is that of independent particles, without local fields or spin–orbit coupling. The free electrons' damping isn't calculated, but taken as 0.1 eV. The transitions between bands are smeared by 0.1 eV, and their lifetimes, which would smooth peaks and dips, are left out.", "A reflectance is a flat surface's at normal incidence, and the colour is that of its mirror reflection in daylight. They and ε are means over polarisations. The film is free-standing and has that mean ε, and the sunlight is AM1.5G. The sphere is far smaller than the wavelength, and a value for a range is a mean over photon energy. The dip is the lowest clear local minimum from 390 to 750 nm, and its place is only rough.", "The lowest plasmon is taken as the first energy at which ε₁ rises through zero with an ε₂ under 2, or under 5 if that zero is sharp. The strongest peak of energy loss can lie far higher. Over 8 eV ε₁ often grazes zero, so the plasmon can be many eV wide, and another zero could have counted. Its energy hasn't been tested against measurement."], "structure": {"cell": {"a": 4.118, "c": 8.746}, "sites": [["Sr", "2g", 0, 0, 0.2503], ["Pd", "1c", "1/3", "2/3", 0], ["Cu", "1f", "2/3", "1/3", 0.5], ["P", "1d", "1/3", "2/3", 0.5], ["P", "1e", "2/3", "1/3", 0]], "relaxed_in": "r²SCAN", "starting_structure": "a calculated one from the Open Quantum Materials Database"}, "values": {"unscreened_plasma_energy_of_free_electrons_eV": 3.67, "least_unscreened_plasma_energy_over_polarisations_eV": 0.1, "polarisation_of_plasmon_and_onset": "across c", "lowest_plasmon_eV": 13.86, "interband_onset_eV": null, "reflectance_percent": {"450 nm": 32, "550 nm": 38, "633 nm": 30, "650 nm": 29}, "permittivity_at_633_nm": {"ε1": 7.1, "ε2": 6.4}, "dip_in_reflectance": {"wavelength_nm": 720, "reflectance_percent": 23}, "interband_ε2": {"0.5 eV": 8.8, "0.75 eV": 1.6, "1 eV": 13, "1.25 eV": 4.8, "1.5 eV": 6.2, "2 eV": 6.6, "3 eV": 8.8, "5 eV": 6.0}, "colour_CIELAB": {"L*": 67, "a*": -8, "b*": 2, "C*": 8}, "sunlight_absorbed_by_an_opaque_piece_percent": 58, "daylight_through_a_10_nm_film_percent": 44, "width_of_hyperbolic_range_eV": 0.51, "absorption_of_a_small_sphere_in_water_um2_per_um3": {"400 to 700 nm": 16, "700 to 1350 nm": 11}, "mean_interband_ε2_from_800_to_2500_nm": 6.3}, "ground_state": {"method": "r²SCAN", "program": "dft", "energy_above_hull_meV_per_atom": 0, "magnetic_order": "none"}, "notes_on_the_results": {"notes": ["The free electrons' plasma energy is 3.67 eV (4.5 across c and 0.1 along c). The plasmon is given for light polarised across c, where the crystal conducts best. That polarisation's ε₁ first rises through zero at 1.62 eV, but with an ε₂ of 4.5 that is too damped to count as a plasmon. With such a loss a zero counts only if its width is under a fifth of its energy, and this one's width is 0.39 eV. The lowest zero that is sharp, or has little loss, is the plasmon at 13.86 eV.", "Up to 8 eV, the mean ε₂ of the transitions between bands has local peaks of 13 at 1.0 eV, 9.8 at 2.3 eV, 9.0 at 2.9 eV and 7.2 at 4.0 eV. For light polarised across c, the ε₂ of the transitions between bands is already over 1 at 0.3 eV, the lowest energy that is looked at, so no onset is given. A clear window, in which it stays under 1 just above the plasmon, is looked for only where the plasmon lies under 5 eV.", "At 633 nm, depending on the polarisation, it reflects 32% across c and 27% along c, a contrast of 4 points by the unrounded values.", "Between 0.5 and 5 eV, a small sphere of it in water absorbs with its most prominent peak at 1.56 eV, where its cross-section for each volume is 20 μm² per μm³ and ε is −1.3 + 5.2i for the polarisation that absorbs most. By 5 eV that cross-section has risen further, to 56. The sphere's plasmon needs ε₁ near −3.5 and a small ε₂.", "From 0.3 eV, the lowest energy that is looked at, to 0.81 eV the crystal is hyperbolic: ε₁ is negative for one polarisation and positive for another, and in both larger in size than ε₂. The loss matters least at 0.68 eV, where ε is −32 + 8.9i across c and 10 + 0.07i along c. Its upper end is set by the negative ε₁, and just beyond it ε is −9.4 + 9.9i across c."]}, "run_times": {"this_property": ["r²SCAN single point with independent-particle optics (6 atoms, 605 k-points, 52 empty bands): 18 min on 4 vCPUs (AMD EPYC)."]}}